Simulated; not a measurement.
{"formula": "Rb6Au2OBr2", "space_group": "C2/m", "property": "Mössbauer parameters", "of": {"nucleus": "197Au"}, "method": {"name": "r²SCAN+rVV10", "program": "dft", "known_error": "Those of linear gold(I) were 11 to 38% too small, and those of square-planar gold(III) up to 1.9 mm/s off, most of all where the measured one is near zero."}, "notes": ["Spin–orbit coupling is left out, which can move the gradients at and beside Au. In our tests it moved some heavy elements' by next to nothing, and Bi's in Bi₂Se₃ by over half.", "The line was fitted to shifts from −1.47 to +2.45 mm/s, so one outside that range may be further off.", "The remaining notes are on the crystal's structure and ground state.", "In our tests on compounds of Rh, Ir, Pd, Pt or Au with oxygen or a halogen, the gap in r²SCAN+rVV10 was typically 30 to 50% narrower than HSE06's, which may itself be too wide."], "values": {"sites": {"Au": {"isomer_shift_mm_per_s": null, "quadrupole_splitting_mm_per_s": -0.27, "Vzz_1e21_V_per_m2": -2.56, "asymmetry": 0.03, "Vzz_axis": "at 59° to its shortest bond (to Rb)"}}}, "structure": {"cell": {"a": 8.4, "b": 13.559, "c": 8.096, "beta": 109.83}, "sites": [["Rb", "4i", 0.1867, 0, 0.2845], ["Rb", "8j", 0.2088, 0.1463, 0.7099], ["Au", "4g", 0, 0.1897, 0], ["O", "2c", 0, 0, 0.5], ["Br", "4h", 0, 0.3439, 0.5]], "relaxed_in": "r²SCAN+rVV10", "starting_structure": "a calculated one from the Alexandria database"}, "ground_state": {"method": "r²SCAN+rVV10", "program": "dft", "energy_above_hull_meV_per_atom": 83, "magnetic_order": "none"}, "notes_on_the_results": {"notes": ["The parameters are for atoms at rest. Velocities are for the γ ray of 77.3 keV. The splitting has the sign of eQVzz, for the ground level's tabulated quadrupole moment Q of +547 mb (Stone, IAEA, INDC(NDS)-0833, 2021).", "At Au the isomer shift comes out as +8.35 mm/s.", "By Löwdin's projections in the DFT code, Au's d orbitals hold 9.96 electrons, and dxy + dx²−y² − (dxz + dyz)/2 − dz² is 0.00, with z along the axis of Vzz. These counts move charge from anions to cations, so they compare only between sites with like neighbours, and to about 0.03 electron. A positive imbalance makes Vzz more positive, but uneven p orbitals, which aren't counted, often outweigh it.", "The isomer shift is against a source in Pt, from the density at the nucleus by a straight line that is fitted to the measured shifts of 12 sites. It misses those by nearly a fifth of their range, so the shift isn't given as a value."]}, "run_times": {"this_property": ["r²SCAN+rVV10 single point with electric field gradients (11 atoms, 100 k-points): 62 s on 4 vCPUs (Intel Xeon).", "r²SCAN+rVV10 single point (11 atoms, 100 k-points): 18 s on 16 vCPUs (Intel Xeon).", "Together these used 8.9 vCPU-minutes."]}}